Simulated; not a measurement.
{"formula": "RbAlTe2", "space_group": "I4/mcm", "property": "electric field gradients and quadrupole couplings", "method": {"name": "r²SCAN+rVV10", "program": "dft", "known_error": "In our tests on 74 crystals, 83 quadrupole couplings of various elements lay typically 10% from the measured ones, and within 25% four times in five, though small ones can be far off."}, "notes": ["The gradients are for atoms at rest. Vzz is the tensor's principal value of largest size. A coupling is the size of eQVzz/h, for the isotope's tabulated quadrupole moment Q (Stone, IAEA, INDC(NDS)-0833, 2021).", "Spin–orbit coupling is left out, which can move the gradients at and beside Te. In our tests it moved some heavy elements' by next to nothing, and Bi's in Bi₂Se₃ by over half.", "The remaining notes are on the crystal's structure and ground state.", "The gap in r²SCAN+rVV10 is typically 20 to 30% too narrow, by our tests.", "With spin–orbit coupling a gap in r²SCAN+rVV10 is usually too narrow, so it needn't be nearer the real one than the gap without."], "structure": {"cell": {"a": 8.787, "c": 6.982}, "sites": [["Rb", "4a", 0, 0, 0.25], ["Al", "4b", 0, 0.5, 0.25], ["Te", "8h", 0.1605, 0.6605, 0]], "relaxed_in": "r²SCAN+rVV10", "starting_structure": "a calculated one, made by putting other elements into a structure from the Materials Project or the Crystallography Open Database and relaxing it with the learned potential PET-OMat"}, "values": {"sites": {"Rb": {"Vzz_1e21_V_per_m2": 5.66, "asymmetry": 0.0, "isotope": "87Rb", "quadrupole_coupling_size_MHz": 18.3, "highest_NQR_line_MHz": 9.14}, "Al": {"Vzz_1e21_V_per_m2": -0.56, "asymmetry": 0.0, "Vzz_axis": "along c", "isotope": "27Al", "quadrupole_coupling_size_MHz": 2.0, "highest_NQR_line_MHz": 0.6}, "Te": {"Vzz_1e21_V_per_m2": -26.9, "asymmetry": 0.69}}}, "ground_state": {"method": "r²SCAN+rVV10", "program": "dft", "energy_above_hull_meV_per_atom": 0, "magnetic_order": "none"}, "notes_on_the_results": {"notes": ["By Löwdin's projections, Al's p orbital along the axis of Vzz holds 0.58 electrons, and the two across it 0.62 each on average. These counts move charge from anions to cations, so they compare only between sites with like neighbours, and to about 0.03 electron. In our tests an imbalance of under 0.2 electron followed the gradient poorly."]}, "run_times": {"this_property": ["r²SCAN+rVV10 single point with electric field gradients (8 atoms, 192 k-points): 20 s on 4 vCPUs (Intel Xeon).", "r²SCAN+rVV10 single point (8 atoms, 192 k-points): 23 s on 4 vCPUs (Intel Xeon).", "Together these used 2.9 vCPU-minutes."]}}